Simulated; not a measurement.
{"formula": "Ni3PtCu3", "space_group": "P6_3/m", "property": "plasma frequency and Fermi velocity", "method": {"name": "r²SCAN", "program": "The DFT code and BoltzTraP2 26.3.1", "known_error": "In our tests on 28 metals, its plasma frequencies missed the measured ones by 13% in the median and were mostly too high, most of all in the magnets Fe and FeSn, at 1.7 and 2.6 times the measured."}, "notes": ["BoltzTraP2 interpolated the bands from 1088 irreducible k-points. The sums over the Fermi surface are at 300 K, without spin–orbit coupling. The plasma frequency is Drude's, unscreened. All electrons are taken to have one mean free path λ, which isn't calculated. Correlations that make electrons heavier are left out.", "These are the figures of the magnetic order that is given, and can change much with that order.", "The remaining notes are on the crystal's structure and ground state.", "r²SCAN can give a metal moments that are too large, or that the real one lacks, and can choose the wrong order."], "structure": {"cell": {"a": 6.705, "c": 4.208}, "sites": [["Ni", "6h", 0.4819, 0.099, 0.25], ["Pt", "2c", "1/3", "2/3", 0.25], ["Cu", "6h", 0.0419, 0.8101, 0.25]], "relaxed_in": "r²SCAN", "starting_structure": "a calculated one from the Alexandria database"}, "values": {"plasma_frequency_eV": 4.34, "rms_fermi_velocity_1e5_m_per_s": 3.16, "resistivity_times_mean_free_path_1e-16_ohm_m2": 11.5, "lowest_plasma_frequency_eV": 4.26, "highest_plasma_frequency_eV": 4.38, "resistivity_times_mean_free_path_along_best_axis_1e-16_ohm_m2": 11.3, "resistivity_times_mean_free_path_along_worst_axis_1e-16_ohm_m2": 11.6, "spin_polarisation_of_current_percent": 64}, "ground_state": {"method": "r²SCAN", "program": "dft", "energy_above_hull_meV_per_atom": 79, "magnetic_order": "ferromagnetic"}, "notes_on_the_results": {"notes": ["The plasma frequency is 4.38 eV in the ab plane and 4.26 along c, with a root mean square of 4.34.", "The resistivity times λ is 11.6 × 10⁻¹⁶ Ω m² in the ab plane and 11.3 along c, with a harmonic mean of 11.5.", "The mean plasma frequency is 3.94 eV for the majority spin and 1.83 eV for the minority spin, which add in squares. In these sums the two spins have 0.16 and 0.68 states per eV and atom, with root-mean-square velocities of 6.54 and 1.48 × 10⁵ m/s. With one relaxation time, the current's spin polarisation is 64%, in favour of the majority spin."]}, "run_times": {"this_property": ["r²SCAN single point with band energies, 14 runs (14 atoms, 768 k-points, spin-polarised): from 41 s (bands at 204 k-points) to 1.8 min (bands at 272 k-points) on 16 vCPUs, summing to 15 min.", "BoltzTraP2, band interpolation and Boltzmann transport, 4 runs (14 atoms): from 18 s (21 bands, 54 irreducible k-points) to 25 s (22 bands, 1,088 irreducible k-points) on 4 vCPUs (AMD EPYC), summing to 82 s.", "Together these used 4.1 vCPU-hours."]}}